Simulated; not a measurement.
{"film": "hydrogenated amorphous silicon, with 10% H", "gas": "CH₃OH", "bond": "Si–H", "reaction": "Si–H + CH₃OH → Si–OCH₃ + H₂", "method": "Plane-wave PAW DFT in VASP 6.6.1, at Γ, in fixed periodic cells with one molecule and no spin. The learned potential PET-MAD, with D3(BJ), proposed paths from each bond's roomiest sides, chose the bonds that DFT repeats, and chose the optimiser's steps. r²SCAN+rVV10 converged every minimum and saddle on its own forces at 400 eV, and relaxed down both sides of each saddle. Vibrations, and the energies that an outcome or a doubt quotes, are also at those settings. The other energies are single points at those structures, at 600 eV and with harder PAW datasets for most non-metals, in r²SCAN+rVV10, r²SCAN, rev-vdW-DF2 and PBE0-D3(BJ), of which the last three may prefer other structures. The top and the products were also tried as a triplet and with opposed spins, in r²SCAN+rVV10.", "cells": "The film is modelled by 6 periodic cells, with no surface, which were chosen from 20 for a low energy, a wide gap and few dangling bonds. First learned NEP potentials quenched them from the melt at a median of about 20 K/ps and a chosen density, with springs against gas molecules, and the learned PET-MAD-S 1.6 annealed those. r²SCAN, in an earlier build of our DFT code, then aged each by keeping whichever of over 100 local disturbances lowered it, and r²SCAN+rVV10 relaxed it to zero stress. This record uses 3 of them, with their atoms relaxed again in VASP.", "atoms_in_a_cell": {"H": 12, "Si": 108}, "check_against_measurements": "These reactions missed our check against the literature, which is thin, and covers only H₂O and H₂ at Si–O, Ge–O, Si–Si and Si–N. With zero-point energies, r²SCAN+rVV10's lowest energies of reaction were 0.5 to 1.6 eV under four measured enthalpies, in silica, a sodium silicate and amorphous silicon, with one sign right. That mean error of 1.1 eV, or 530% of their size, misses both our first mark of 35% and the looser 0.3 eV that replaced it. Looking afterwards, we found each measured value between our lowest and typical ones, so these quickly made cells' most strained bonds are probably weaker than those that such measurements see. Only two of three measured orders were right, as H₂ came out harder to free from silicon than from its nitride. Two barriers met their mark of 25% on average, which says little: H₂'s release from silicon was 36% too high, and SiO₂'s typical barrier for H₂O matched a value that a model only extrapolates from the growth of cracks.", "known_errors": "In 14 such reactions of small molecules, all four functionals put the top too low against CCSD(T), by 0.16 to 0.23 eV on average (12 to 18%). So their agreement doesn't bound the error, and a rate may be 10³ to 10⁴ times too high at 25 °C, though tunnelling would raise the true one. Their energies of reaction were 0.03 to 0.05 eV off (4 to 8%). At 26 bonds in films, none of them a sulphide or selenide, our second DFT code agreed in r²SCAN+rVV10 to about 0.01 eV (1 to 2%). So did a 2×2×2 mesh, but for In₂O₃ and silicon's Si–Si, where it was 0.05 to 0.08 eV higher (3 to 13%). The search can miss the molecule's lowest pose near a bond, which leaves a barrier too low. The rest is by the learned potential. In a cell twice as wide, tops moved by 0.05 eV on average (3%) and products by 0.08 eV (13%), mostly down. The choice of random bonds leaves a typical value unsure by about 0.2 eV (11% of a top, and 27% of an energy of reaction), and a lowest value depends on these cells' few most strained bonds. In eight cases of silicon's compounds with no metal, a search with twice the effort moved no lowest or median top or energy of reaction by over 0.07 eV (7% of their mean size).", "definitions": "The molecule H–Y splits across one of the film's bonds M–X, to give M–Y and X–H. Here M is Si, X is H, and Y is the molecule's O. Energies over the free gas include the strain of making room in a cell of fixed volume, which a surface would spare, and which can outweigh the bonds' own energies in a dense film or for a large molecule. The molecule reacts alone, inside the film. A second molecule, a surface, a charge or a radical can lower the barrier greatly. Other reactions, as where H goes to an atom that isn't bonded to M, weren't searched, and may be easier or end lower. These products too may lie lower once they have moved further apart. The top is the path's highest saddle, and the barrier counts from the lowest minimum found before it, which is usually the intact molecule near the bond or bound to M. Its way through the film to that minimum isn't included, and may be the slower step. The potential also proposed other forms of the molecule and of the products near the path's two ends, and the ways between those and the path weren't followed. The energy of reaction is that of the products' lowest form found, with the molecule that leaves taken to the gas. Where the film relaxed lower once the gas was taken away, energies count from that. Rates are for one bond, by harmonic transition-state theory, with no tunnelling or back reaction. Only the molecule, M, X and X's own H vibrate, none more softly than 60 cm⁻¹. A prefactor goes with the barrier as given, and so holds the zero-point term. The rate at 1 bar is the rate once there times the chance that a molecule is there, in equilibrium with an ideal gas, and free energies have each gas at 1 bar. The film needn't last at these temperatures.", "search": "The cells have 36 such bonds. The potential searched 24 at random, and 12 more whose tops or products were their cell's lowest in a quicker look at the rest. At the random ones it found a saddle at 23 and products that didn't last at 1. Those counts aren't DFT's. At each bond with a barrier the potential then tried eight more poses of the intact molecule, and any in which the film had moved far or settled was passed over. DFT relaxed the lowest if it looked likely to add at least 0.08 eV and a tenth to the barrier, beyond any lasting change of the film at the path's start. ", "summary_eV": {"the lowest top over the free gas": {"r²SCAN+rVV10": 1.17, "r²SCAN": 1.56, "rev-vdW-DF2": 1.13, "PBE0-D3(BJ)": 1.21}, "the barrier at the bond with the lowest top": {"r²SCAN+rVV10": 1.61, "r²SCAN": 1.61, "rev-vdW-DF2": 1.55, "PBE0-D3(BJ)": 1.8}, "the lowest energy of reaction": {"r²SCAN+rVV10": -0.81, "r²SCAN": -0.52, "rev-vdW-DF2": -0.79, "PBE0-D3(BJ)": -0.7}, "a typical top over the free gas": {"r²SCAN+rVV10": 2.05, "r²SCAN": 2.44, "rev-vdW-DF2": 1.95, "PBE0-D3(BJ)": 1.98, "note": "It's over 3 bonds."}, "a typical barrier": {"r²SCAN+rVV10": 2.45, "r²SCAN": 2.45, "rev-vdW-DF2": 2.31, "PBE0-D3(BJ)": 2.44, "note": "It's over 3 bonds."}, "a typical energy of reaction": {"r²SCAN+rVV10": -0.02, "r²SCAN": 0.27, "rev-vdW-DF2": -0.02, "PBE0-D3(BJ)": 0.01, "note": "It's over 3 bonds."}}, "methods_agree_on": {"the sign of the lowest energy of reaction": true, "the sign of a typical energy of reaction": false, "the order of the bonds' tops": true, "the order of their energies of reaction": false}, "bonds": [{"cell": 1, "atoms_M_and_X": [38, 9], "chosen_for": "being typical", "outcome": "The path has one saddle. The barrier counts from another minimum of the molecule's, which lies 0.51 eV under the path's start.", "over_the_free_gas_and_the_bare_film_eV": {"before the top": {"r²SCAN+rVV10": -0.19, "r²SCAN": 0.19, "rev-vdW-DF2": -0.13, "PBE0-D3(BJ)": -0.23}, "top": {"r²SCAN+rVV10": 2.3, "r²SCAN": 2.68, "rev-vdW-DF2": 2.25, "PBE0-D3(BJ)": 2.14}, "products": {"r²SCAN+rVV10": 0.09, "r²SCAN": 0.38, "rev-vdW-DF2": 0.11, "PBE0-D3(BJ)": 0.07}}, "barrier_eV": {"r²SCAN+rVV10": 2.49, "r²SCAN": 2.5, "rev-vdW-DF2": 2.37, "PBE0-D3(BJ)": 2.37}, "r²SCAN+rVV10": {"zero-point_energies_to_add_eV": {"before the top": 0.04, "top": -0.06, "products": -0.16}, "top's_imaginary_wavenumber_with_the_rest_of_the_film_held_per_cm": 1276, "bare_film": {"M's_neighbours_Å": "H 1.50, Si 2.38, Si 2.39, Si 2.41", "X's_neighbours_Å": "Si 1.50", "distances_Å": {"M–X": 1.5}, "Bader_charges": {"M": 0.58, "X": -0.64}, "gap_at_Γ_eV": {"r²SCAN+rVV10": 1.17, "PBE0-D3(BJ)": 2.23}}, "before the top": {"distances_Å": {"M–X": 1.5, "M–Y": 5.46, "Y–H": 0.97, "X–H": 4.17}, "Bader_charges": {"M": 0.59, "X": -0.64, "Y": -1.18, "H": 0.59}, "Y's_neighbours_Å": "H 0.97, C 1.42", "gap_at_Γ_eV": {"r²SCAN+rVV10": 1.17, "PBE0-D3(BJ)": 2.23}}, "top": {"distances_Å": {"M–X": 1.75, "M–Y": 1.84, "Y–H": 1.14, "X–H": 1.13}, "Bader_charges": {"M": 0.86, "X": -0.52, "Y": -1.32, "H": 0.47}, "gap_at_Γ_eV": {"r²SCAN+rVV10": 1.24, "PBE0-D3(BJ)": 2.29}}, "products": {"distances_Å": {"M–Y": 1.69}, "Bader_charges": {"M": 0.76, "Y": -1.39}, "Y's_neighbours_Å": "C 1.43, Si 1.69", "gap_at_Γ_eV": {"r²SCAN+rVV10": 1.18, "PBE0-D3(BJ)": 2.25}}, "atoms_about_M_at_the_top_Å": "Si(M) 0.00 0.00 0.00; H(X) 0.66 -1.61 0.22; O(Y) 0.81 -0.17 1.64; H(H) 1.13 -1.14 1.14; Si -2.11 -1.07 -0.35; Si 1.89 0.12 -1.48; Si -0.99 2.04 0.95; H 1.87 1.60 1.52; C 1.62 0.85 2.26; H 1.08 1.29 3.09; H 2.51 0.35 2.64; Si 2.99 -1.95 -1.12; Si -1.05 -2.64 2.47; Si 1.27 -3.60 -0.91; H -0.39 0.13 3.98; Si 0.15 -1.25 3.91; Si 0.33 -4.10 1.18; H 1.63 -1.26 3.76", "rates": {"25 °C": {"log10_prefactor_per_s": 13.7, "log10_rate_once_there_per_s": -28.4, "log10_rate_at_1_bar_per_s": -34.5, "its_range_over_the_methods": [-41.0, -31.9], "free_energy_of_reaction_eV": 0.19}, "400 °C": {"log10_prefactor_per_s": 12.6, "log10_rate_once_there_per_s": -6.1, "log10_rate_at_1_bar_per_s": -13.4, "its_range_over_the_methods": [-16.3, -12.3], "free_energy_of_reaction_eV": 0.43}, "900 °C": {"log10_prefactor_per_s": 12.2, "log10_rate_once_there_per_s": 1.5, "log10_rate_at_1_bar_per_s": -6.0, "its_range_over_the_methods": [-7.7, -5.3], "free_energy_of_reaction_eV": 0.69}}}}, {"cell": 1, "atoms_M_and_X": [89, 3], "chosen_for": "being typical", "outcome": "The path has 2 saddles. The barrier counts from another minimum of the molecule's, which lies 0.28 eV under the path's start. The molecule rests on another atom than M, and the barrier includes its move from there, where it may split more easily.", "over_the_free_gas_and_the_bare_film_eV": {"before the top": {"r²SCAN+rVV10": -0.45, "r²SCAN": -0.05, "rev-vdW-DF2": -0.42, "PBE0-D3(BJ)": -0.59}, "top": {"r²SCAN+rVV10": 2.16, "r²SCAN": 2.56, "rev-vdW-DF2": 2.05, "PBE0-D3(BJ)": 2.09}, "products": {"r²SCAN+rVV10": -0.06, "r²SCAN": 0.22, "rev-vdW-DF2": -0.02, "PBE0-D3(BJ)": -0.05}}, "barrier_eV": {"r²SCAN+rVV10": 2.61, "r²SCAN": 2.61, "rev-vdW-DF2": 2.47, "PBE0-D3(BJ)": 2.68}, "r²SCAN+rVV10": {"zero-point_energies_to_add_eV": {"before the top": 0.07, "top": 0.0, "products": -0.14}, "top's_imaginary_wavenumber_with_the_rest_of_the_film_held_per_cm": 333, "each_step's_start,_saddle_and_end_over_the_path's_start,_at_the_search's_settings,_eV": [[0.0, 2.33, 2.1], [2.1, 2.23, 0.46]], "bare_film": {"M's_neighbours_Å": "H 1.50, Si 2.33, Si 2.35, Si 2.48", "X's_neighbours_Å": "Si 1.50", "distances_Å": {"M–X": 1.5}, "Bader_charges": {"M": 0.65, "X": -0.62}, "gap_at_Γ_eV": {"r²SCAN+rVV10": 1.17, "PBE0-D3(BJ)": 2.23}}, "before the top": {"distances_Å": {"M–X": 1.5, "M–Y": 5.88, "Y–H": 0.98, "X–H": 4.35}, "Bader_charges": {"M": 0.56, "X": -0.62, "Y": -1.28, "H": 0.63}, "Y's_neighbours_Å": "H 0.98, C 1.46, Si 1.96", "other_bonds_changed": {"made": {"Si–O(Y)": 1}}, "gap_at_Γ_eV": {"r²SCAN+rVV10": 1.1, "PBE0-D3(BJ)": 2.15}}, "top": {"distances_Å": {"M–X": 2.09, "M–Y": 1.94, "Y–H": 0.99, "X–H": 2.5}, "Bader_charges": {"M": 0.48, "X": -0.54, "Y": -1.3, "H": 0.61}, "other_bonds_changed": {"made": {"H(X)–Si": 1}}, "gap_at_Γ_eV": {"r²SCAN+rVV10": 0.83, "PBE0-D3(BJ)": 1.81}}, "products": {"distances_Å": {"M–Y": 1.68}, "Bader_charges": {"M": 0.75, "Y": -1.37}, "Y's_neighbours_Å": "C 1.42, Si 1.68", "gap_at_Γ_eV": {"r²SCAN+rVV10": 1.14, "PBE0-D3(BJ)": 2.22}}, "atoms_about_M_at_the_top_Å": "Si(M) 0.00 0.00 0.00; O(Y) -1.54 0.21 1.16; H(X) -0.52 2.03 -0.10; Si 2.04 1.13 0.26; Si 0.39 -2.09 1.13; H(H) -2.33 0.46 0.61; Si -1.20 0.03 -2.19; H -0.47 1.11 2.67; C -1.49 1.13 2.30; H -1.74 2.13 1.96; Si -0.72 3.10 -1.43; Si -2.61 1.82 -1.63; Si 1.66 2.96 -1.15; H -0.33 3.22 1.67; H -2.19 0.77 3.05; H -1.59 -1.09 3.54; H -3.61 1.53 1.54; Si -4.13 1.91 0.21", "rates": {"25 °C": {"log10_prefactor_per_s": 13.7, "log10_rate_once_there_per_s": -30.4, "log10_rate_at_1_bar_per_s": -33.2, "its_range_over_the_methods": [-39.9, -31.2], "free_energy_of_reaction_eV": 0.06}, "400 °C": {"log10_prefactor_per_s": 13.0, "log10_rate_once_there_per_s": -6.5, "log10_rate_at_1_bar_per_s": -12.8, "its_range_over_the_methods": [-15.8, -11.9], "free_energy_of_reaction_eV": 0.31}, "900 °C": {"log10_prefactor_per_s": 12.8, "log10_rate_once_there_per_s": 1.6, "log10_rate_at_1_bar_per_s": -5.6, "its_range_over_the_methods": [-7.3, -5.1], "free_energy_of_reaction_eV": 0.6}}}}, {"cell": 1, "atoms_M_and_X": [108, 2], "chosen_for": "a low top", "outcome": "The path has one saddle. The barrier counts from another minimum of the molecule's, which lies 0.14 eV under the path's start. That minimum was found close by in another search, which may not be among these runs. The molecule rests on another atom than M, and the barrier includes its move from there, where it may split more easily.", "over_the_free_gas_and_the_bare_film_eV": {"before the top": {"r²SCAN+rVV10": -0.44, "r²SCAN": -0.05, "rev-vdW-DF2": -0.42, "PBE0-D3(BJ)": -0.61}, "top": {"r²SCAN+rVV10": 1.25, "r²SCAN": 1.64, "rev-vdW-DF2": 1.19, "PBE0-D3(BJ)": 1.25}, "products": {"r²SCAN+rVV10": -0.72, "r²SCAN": -0.44, "rev-vdW-DF2": -0.71, "PBE0-D3(BJ)": -0.63}}, "barrier_eV": {"r²SCAN+rVV10": 1.69, "r²SCAN": 1.69, "rev-vdW-DF2": 1.61, "PBE0-D3(BJ)": 1.86}, "r²SCAN+rVV10": {"zero-point_energies_to_add_eV": {"before the top": 0.09, "top": -0.09, "products": -0.17}, "top's_imaginary_wavenumber_with_the_rest_of_the_film_held_per_cm": 1129, "bare_film": {"M's_neighbours_Å": "H 1.50, Si 2.32, Si 2.36, Si 2.37", "X's_neighbours_Å": "Si 1.50", "distances_Å": {"M–X": 1.5}, "Bader_charges": {"M": 0.71, "X": -0.63}, "gap_at_Γ_eV": {"r²SCAN+rVV10": 1.17, "PBE0-D3(BJ)": 2.23}}, "before the top": {"distances_Å": {"M–X": 1.5, "M–Y": 4.03, "Y–H": 0.98, "X–H": 3.33}, "Bader_charges": {"M": 0.69, "X": -0.64, "Y": -1.29, "H": 0.65}, "Y's_neighbours_Å": "H 0.98, C 1.47, Si 1.96", "other_bonds_changed": {"made": {"Si–O(Y)": 1}}, "gap_at_Γ_eV": {"r²SCAN+rVV10": 1.08, "PBE0-D3(BJ)": 2.12}}, "top": {"distances_Å": {"M–X": 1.85, "M–Y": 1.85, "Y–H": 1.16, "X–H": 1.08}, "Bader_charges": {"M": 0.87, "X": -0.48, "Y": -1.29, "H": 0.45}, "gap_at_Γ_eV": {"r²SCAN+rVV10": 1.15, "PBE0-D3(BJ)": 2.2}}, "products": {"distances_Å": {"M–Y": 1.66}, "Bader_charges": {"M": 0.96, "Y": -1.4}, "Y's_neighbours_Å": "C 1.43, Si 1.66", "gap_at_Γ_eV": {"r²SCAN+rVV10": 1.15, "PBE0-D3(BJ)": 2.22}}, "atoms_about_M_at_the_top_Å": "Si(M) 0.00 0.00 0.00; O(Y) -0.09 0.05 -1.84; H(X) -1.63 -0.61 -0.62; H(H) -1.14 -0.34 -1.54; Si 2.34 0.14 0.27; Si 0.14 -2.05 1.20; Si -0.80 2.05 0.93; H -2.00 -0.55 1.64; C -0.06 1.17 -2.76; H -0.40 2.08 -2.27; Si -3.19 -0.10 0.83; H -2.51 1.73 -1.62; Si -2.84 1.96 -0.18; H 0.96 1.30 -3.13; H -0.72 0.91 -3.59; H 1.51 -0.62 -3.65; Si -3.95 -1.90 -0.39", "rates": {"25 °C": {"log10_prefactor_per_s": 16.0, "log10_rate_once_there_per_s": -12.7, "log10_rate_at_1_bar_per_s": -15.9, "its_range_over_the_methods": [-22.5, -14.8], "free_energy_of_reaction_eV": -0.67}, "400 °C": {"log10_prefactor_per_s": 14.5, "log10_rate_once_there_per_s": 1.9, "log10_rate_at_1_bar_per_s": -4.8, "its_range_over_the_methods": [-7.7, -4.3], "free_energy_of_reaction_eV": -0.49}, "900 °C": {"log10_prefactor_per_s": 14.1, "log10_rate_once_there_per_s": 6.9, "log10_rate_at_1_bar_per_s": -0.7, "its_range_over_the_methods": [-2.4, -0.5], "free_energy_of_reaction_eV": -0.3}}}}, {"cell": 1, "atoms_M_and_X": [115, 6], "chosen_for": "low products", "outcome": "The path has one saddle. The barrier counts from another minimum of the molecule's, which lies 0.73 eV under the path's start. The molecule rests on another atom than M, and the barrier includes its move from there, where it may split more easily.", "over_the_free_gas_and_the_bare_film_eV": {"before the top": {"r²SCAN+rVV10": -0.45, "r²SCAN": -0.05, "rev-vdW-DF2": -0.42, "PBE0-D3(BJ)": -0.59}, "top": {"r²SCAN+rVV10": 1.17, "r²SCAN": 1.56, "rev-vdW-DF2": 1.13, "PBE0-D3(BJ)": 1.21}, "products": {"r²SCAN+rVV10": -0.81, "r²SCAN": -0.52, "rev-vdW-DF2": -0.79, "PBE0-D3(BJ)": -0.7}}, "barrier_eV": {"r²SCAN+rVV10": 1.61, "r²SCAN": 1.61, "rev-vdW-DF2": 1.55, "PBE0-D3(BJ)": 1.8}, "r²SCAN+rVV10": {"zero-point_energies_to_add_eV": {"before the top": 0.08, "top": -0.07, "products": -0.18}, "top's_imaginary_wavenumber_with_the_rest_of_the_film_held_per_cm": 1132, "bare_film": {"M's_neighbours_Å": "H 1.49, Si 2.37, Si 2.42, Si 2.48", "X's_neighbours_Å": "Si 1.49", "distances_Å": {"M–X": 1.49}, "Bader_charges": {"M": 0.75, "X": -0.62}, "gap_at_Γ_eV": {"r²SCAN+rVV10": 1.17, "PBE0-D3(BJ)": 2.23}}, "before the top": {"distances_Å": {"M–X": 1.48, "M–Y": 4.16, "Y–H": 0.98, "X–H": 2.53}, "Bader_charges": {"M": 0.66, "X": -0.64, "Y": -1.28, "H": 0.63}, "Y's_neighbours_Å": "H 0.98, C 1.46, Si 1.96", "other_bonds_changed": {"made": {"Si–O(Y)": 1}}, "gap_at_Γ_eV": {"r²SCAN+rVV10": 1.1, "PBE0-D3(BJ)": 2.15}}, "top": {"distances_Å": {"M–X": 1.75, "M–Y": 1.84, "Y–H": 1.14, "X–H": 1.13}, "Bader_charges": {"M": 0.97, "X": -0.53, "Y": -1.3, "H": 0.48}, "gap_at_Γ_eV": {"r²SCAN+rVV10": 1.17, "PBE0-D3(BJ)": 2.23}}, "products": {"distances_Å": {"M–Y": 1.64}, "Bader_charges": {"M": 0.99, "Y": -1.41}, "Y's_neighbours_Å": "C 1.42, Si 1.64", "gap_at_Γ_eV": {"r²SCAN+rVV10": 1.16, "PBE0-D3(BJ)": 2.22}}, "atoms_about_M_at_the_top_Å": "Si(M) 0.00 0.00 0.00; H(X) 1.24 1.11 0.56; O(Y) 0.79 -0.71 1.50; H(H) 1.33 0.28 1.34; Si 1.27 -0.23 -2.01; Si -1.45 1.98 0.24; Si -1.44 -1.94 -0.76; H -1.69 0.08 2.42; C 0.38 -1.00 2.86; H 2.88 -1.44 0.37; H -0.45 -1.71 2.84; H 0.08 -0.07 3.36; H 3.39 0.84 1.36; H 1.24 -1.43 3.37", "rates": {"25 °C": {"log10_prefactor_per_s": 15.5, "log10_rate_once_there_per_s": -11.8, "log10_rate_at_1_bar_per_s": -14.7, "its_range_over_the_methods": [-21.2, -14.0], "free_energy_of_reaction_eV": -0.77}, "400 °C": {"log10_prefactor_per_s": 14.3, "log10_rate_once_there_per_s": 2.2, "log10_rate_at_1_bar_per_s": -4.2, "its_range_over_the_methods": [-7.1, -3.9], "free_energy_of_reaction_eV": -0.6}, "900 °C": {"log10_prefactor_per_s": 13.9, "log10_rate_once_there_per_s": 6.9, "log10_rate_at_1_bar_per_s": -0.4, "its_range_over_the_methods": [-2.0, -0.2], "free_energy_of_reaction_eV": -0.42}}}}, {"cell": 3, "atoms_M_and_X": [44, 11], "chosen_for": "being typical", "outcome": "The path has one saddle.", "over_the_free_gas_and_the_bare_film_eV": {"before the top": {"r²SCAN+rVV10": -0.56, "r²SCAN": -0.16, "rev-vdW-DF2": -0.53, "PBE0-D3(BJ)": -0.56}, "top": {"r²SCAN+rVV10": 1.69, "r²SCAN": 2.09, "rev-vdW-DF2": 1.56, "PBE0-D3(BJ)": 1.71}, "products": {"r²SCAN+rVV10": -0.09, "r²SCAN": 0.22, "rev-vdW-DF2": -0.14, "PBE0-D3(BJ)": 0.02}}, "barrier_eV": {"r²SCAN+rVV10": 2.24, "r²SCAN": 2.25, "rev-vdW-DF2": 2.09, "PBE0-D3(BJ)": 2.27}, "r²SCAN+rVV10": {"zero-point_energies_to_add_eV": {"before the top": 0.03, "top": -0.09, "products": -0.16}, "top's_imaginary_wavenumber_with_the_rest_of_the_film_held_per_cm": 971, "bare_film": {"M's_neighbours_Å": "H 1.49, Si 2.34, Si 2.36, Si 2.37", "X's_neighbours_Å": "Si 1.49", "distances_Å": {"M–X": 1.49}, "Bader_charges": {"M": 0.66, "X": -0.63}, "gap_at_Γ_eV": {"r²SCAN+rVV10": 1.25, "PBE0-D3(BJ)": 2.33}}, "before the top": {"distances_Å": {"M–X": 1.5, "M–Y": 3.87, "Y–H": 0.97, "X–H": 2.11}, "Bader_charges": {"M": 0.6, "X": -0.64, "Y": -1.19, "H": 0.6}, "Y's_neighbours_Å": "H 0.97, C 1.42", "gap_at_Γ_eV": {"r²SCAN+rVV10": 1.26, "PBE0-D3(BJ)": 2.33}}, "top": {"distances_Å": {"M–X": 1.7, "M–Y": 1.91, "Y–H": 1.36, "X–H": 0.93}, "Bader_charges": {"M": 0.78, "X": -0.44, "Y": -1.29, "H": 0.31}, "gap_at_Γ_eV": {"r²SCAN+rVV10": 1.14, "PBE0-D3(BJ)": 2.21}}, "products": {"distances_Å": {"M–Y": 1.66}, "Bader_charges": {"M": 0.8, "Y": -1.42}, "Y's_neighbours_Å": "C 1.42, Si 1.66", "gap_at_Γ_eV": {"r²SCAN+rVV10": 1.25, "PBE0-D3(BJ)": 2.33}}, "atoms_about_M_at_the_top_Å": "Si(M) 0.00 0.00 0.00; H(X) -0.32 -1.56 0.59; H(H) 0.55 -1.70 0.29; O(Y) 1.50 -1.09 -0.46; Si 0.77 1.34 1.76; Si -0.97 0.10 -2.17; Si -2.10 0.22 1.34; H 2.03 -1.38 1.91; C 2.91 -1.23 -0.30; H 3.37 -0.33 0.11; H 1.14 -3.21 1.39; H 3.11 -2.08 0.36; H 3.36 -1.45 -1.28; Si 0.13 -4.00 0.61; Si 0.45 -3.87 -1.68; Si -2.07 -3.69 1.24", "rates": {"25 °C": {"log10_prefactor_per_s": 13.9, "log10_rate_once_there_per_s": -24.1, "log10_rate_at_1_bar_per_s": -24.1, "its_range_over_the_methods": [-30.1, -21.7], "free_energy_of_reaction_eV": 0.0}, "400 °C": {"log10_prefactor_per_s": 12.7, "log10_rate_once_there_per_s": -4.1, "log10_rate_at_1_bar_per_s": -8.1, "its_range_over_the_methods": [-11.1, -7.2], "free_energy_of_reaction_eV": 0.23}, "900 °C": {"log10_prefactor_per_s": 12.3, "log10_rate_once_there_per_s": 2.7, "log10_rate_at_1_bar_per_s": -2.7, "its_range_over_the_methods": [-4.4, -2.1], "free_energy_of_reaction_eV": 0.49}}}}, {"cell": 3, "atoms_M_and_X": [89, 3], "chosen_for": "a low top", "outcome": "The path has one saddle. The barrier counts from another minimum of the molecule's, which lies 0.04 eV under the path's start.", "over_the_free_gas_and_the_bare_film_eV": {"before the top": {"r²SCAN+rVV10": -0.48, "r²SCAN": -0.08, "rev-vdW-DF2": -0.42, "PBE0-D3(BJ)": -0.49}, "top": {"r²SCAN+rVV10": 1.21, "r²SCAN": 1.62, "rev-vdW-DF2": 1.12, "PBE0-D3(BJ)": 1.22}, "products": {"r²SCAN+rVV10": -0.79, "r²SCAN": -0.49, "rev-vdW-DF2": -0.8, "PBE0-D3(BJ)": -0.67}}, "barrier_eV": {"r²SCAN+rVV10": 1.69, "r²SCAN": 1.69, "rev-vdW-DF2": 1.54, "PBE0-D3(BJ)": 1.71}, "r²SCAN+rVV10": {"zero-point_energies_to_add_eV": {"before the top": 0.04, "top": -0.01, "products": -0.17}, "top's_imaginary_wavenumber_with_the_rest_of_the_film_held_per_cm": 111, "film_relaxed_lower_by_eV": 1.05, "bare_film": {"M's_neighbours_Å": "H 1.50, Si 2.35, Si 2.45, Si 2.49", "X's_neighbours_Å": "Si 1.50", "distances_Å": {"M–X": 1.5}, "Bader_charges": {"M": 0.58, "X": -0.63}, "gap_at_Γ_eV": {"r²SCAN+rVV10": 1.26, "PBE0-D3(BJ)": 2.33}}, "before the top": {"distances_Å": {"M–X": 1.5, "M–Y": 3.15, "Y–H": 0.97, "X–H": 3.44}, "Bader_charges": {"M": 0.62, "X": -0.62, "Y": -1.18, "H": 0.6}, "Y's_neighbours_Å": "H 0.97, C 1.42", "gap_at_Γ_eV": {"r²SCAN+rVV10": 1.27, "PBE0-D3(BJ)": 2.34}}, "top": {"distances_Å": {"M–X": 2.29, "M–Y": 1.89, "Y–H": 1.03, "X–H": 1.3}, "Bader_charges": {"M": 0.35, "X": -0.63, "Y": -1.3, "H": 0.59}, "other_bonds_changed": {"made": {"H(X)–Si": 1}}, "gap_at_Γ_eV": {"r²SCAN+rVV10": 0.82, "PBE0-D3(BJ)": 1.84}}, "products": {"distances_Å": {"M–Y": 1.68}, "Bader_charges": {"M": 0.83, "Y": -1.39}, "Y's_neighbours_Å": "C 1.43, Si 1.68", "gap_at_Γ_eV": {"r²SCAN+rVV10": 1.28, "PBE0-D3(BJ)": 2.35}}, "atoms_about_M_at_the_top_Å": "Si(M) 0.00 0.00 0.00; O(Y) 0.55 -0.76 1.64; H(H) -0.40 -0.74 2.05; H(X) -1.58 -0.67 1.52; Si -1.00 -1.63 -1.33; Si 2.20 -0.18 -0.98; Si -1.26 2.16 0.45; C 0.94 -2.17 1.67; H 1.62 -2.35 0.84; H 0.05 -2.79 1.57; H 1.44 -2.35 2.63; Si -3.04 -0.70 2.19; Si -3.90 -0.57 -0.06; H -0.76 -1.98 3.79; H -2.91 -2.15 2.53; Si -2.21 0.65 3.92; Si -0.65 -0.93 4.86", "rates": {"25 °C": {"log10_prefactor_per_s": 12.8, "log10_rate_once_there_per_s": -15.7, "log10_rate_at_1_bar_per_s": -16.8, "its_range_over_the_methods": [-23.7, -15.2], "free_energy_of_reaction_eV": -0.72}, "400 °C": {"log10_prefactor_per_s": 12.1, "log10_rate_once_there_per_s": -0.5, "log10_rate_at_1_bar_per_s": -5.4, "its_range_over_the_methods": [-8.4, -4.7], "free_energy_of_reaction_eV": -0.51}, "900 °C": {"log10_prefactor_per_s": 11.9, "log10_rate_once_there_per_s": 4.7, "log10_rate_at_1_bar_per_s": -1.3, "its_range_over_the_methods": [-3.1, -0.9], "free_energy_of_reaction_eV": -0.29}}}}], "run_times": ["r²SCAN+rVV10 relaxation of the film alone, in VASP, 3 runs (120 atoms): 260 to 339 s each on 16 vCPUs (AMD EPYC, Intel Xeon).", "a search for the reaction's paths with the learned potential PET-MAD and D3(BJ), 3 runs (126 atoms): 2,779 to 4,615 s each on 8 vCPUs (AMD EPYC).", "r²SCAN+rVV10 search for the saddle and its two sides, in VASP, with the learned potential PET-MAD choosing the steps, 6 runs (126 atoms): 3,129 to 7,868 s each on 16 vCPUs (AMD EPYC, Intel Xeon).", "r²SCAN+rVV10 relaxation of the products, in VASP, with the learned potential PET-MAD choosing the steps, 12 runs (124 atoms): 316 to 825 s each on 16 vCPUs (AMD EPYC, Intel Xeon).", "r²SCAN+rVV10 relaxation of the film once the gas is taken out, in VASP, with the learned potential PET-MAD choosing the steps, 6 runs (120 atoms): 261 to 408 s each on 16 vCPUs (AMD EPYC, Intel Xeon).", "a search for the molecule's other poses with the learned potential PET-MAD and D3(BJ), 6 runs (126 atoms): 73 to 114 s each on 4 vCPUs (AMD EPYC, Intel Xeon).", "single points in r²SCAN+rVV10, then rev-vdW-DF2, then r²SCAN, then PBE0-D3(BJ), in VASP, 23 runs (2 to 126 atoms): 162 to 4,678 s each on 16 vCPUs (AMD EPYC, Intel Xeon).", "r²SCAN+rVV10 vibrations of the reacting atoms, by finite differences, in VASP, 24 runs (120 to 126 atoms): 754 to 5,186 s each on 16 vCPUs (AMD EPYC, Intel Xeon).", "r²SCAN+rVV10 single points with no spin, opposed spins and as a triplet, in VASP, 12 runs (124 to 126 atoms): 652 to 1,370 s each on 16 vCPUs (AMD EPYC, Intel Xeon).", "r²SCAN+rVV10 relaxation of the intact molecule, in VASP, with the learned potential PET-MAD choosing the steps, 2 runs (126 atoms): 149 to 151 s each on 16 vCPUs (AMD EPYC).", "r²SCAN+rVV10 relaxation and vibrations of the free gas, in VASP, 2 runs (2 to 6 atoms): 198 to 964 s each on 16 vCPUs (AMD EPYC)."]}